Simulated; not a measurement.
{"formula": "KSb2(PO4)(SO4)2", "space_group": "P-1", "property": "surface energy and band edges", "of": {"face": "(0 1 1)", "termination": "K, with O at 0.87 Å beneath it as cut"}, "method": {"name": "r²SCAN on a slab, with HSE06 for the band edges that are marked so", "program": "dft", "known_error": "In our tests on ten faces, ionisation energies were on average 0.4 eV off in HSE06 and 0.8 in r²SCAN, and up to 1.1 and 1.7 too low (MgO), and seven faces' affinities 0.3 and 0.4 eV off on average, and up to 0.9 and 1.2; the surface energy is untested."}, "notes": ["The cut parts a slightly buckled plane of atoms, and a face that ends in the whole plane can have very different values.", "The cut breaks 13.8 K–O (2.85 to 3.16 Å) and 2.8 Sb–O (2.51 Å) bonds per nm², for the two new faces together.", "The slab is bare and stoichiometric. A learned potential (PET-OMat) chose its cut and starting positions, from which r²SCAN relaxed it, with its middle held. A reconstruction may have been missed.", "The values leave out spin–orbit coupling.", "The remaining notes are on the crystal's structure and ground state.", "The gap in r²SCAN is typically 20 to 30% too narrow, by our tests."], "values": {"surface_energy_J_per_m2": 0.17, "ionisation_energy_eV": 6.31, "electron_affinity_eV": 1.54, "ionisation_energy_hse06_eV": 6.91, "electron_affinity_hse06_eV": 1.28, "gap_at_face_eV": 4.77, "tensile_surface_stress_averaged_over_directions_N_per_m": -0.4, "outer_atoms_move_out_from_slab_middle_A": {"K": -0.63}}, "structure": {"cell": {"a": 5.175, "b": 7.951, "c": 12.629, "alpha": 82.52, "beta": 87.62, "gamma": 86.72}, "sites": [["K", "2i", 0.2266, 0.3402, 0.1492], ["Sb", "2i", 0.2799, 0.2332, 0.4622], ["Sb", "2i", 0.3121, 0.1968, 0.8324], ["P", "2i", 0.2336, 0.5347, 0.6429], ["S", "2i", 0.2027, 0.8882, 0.3399], ["S", "2i", 0.2395, 0.7791, 0.0188], ["O", "2i", -0.0018, 0.6904, 0.0577], ["O", "2i", 0.0137, 0.3478, 0.36], ["O", "2i", 0.0715, 0.1074, 0.6877], ["O", "2i", 0.2102, 0.4263, 0.7529], ["O", "2i", 0.2224, 0.8321, 0.4557], ["O", "2i", 0.243, 0.9445, 0.0569], ["O", "2i", 0.2493, 0.4357, 0.5476], ["O", "2i", 0.2708, 0.7799, 0.9042], ["O", "2i", 0.3135, 0.0559, 0.3112], ["O", "2i", 0.3543, 0.7611, 0.2803], ["O", "2i", 0.4643, 0.667, 0.072], ["O", "2i", 0.475, 0.6385, 0.6444]], "relaxed_in": "r²SCAN", "starting_structure": "a calculated one from the Materials Project", "slab": {"atoms": 108, "thickness_A": 21.3, "surface_cell": {"a": 5.17, "b": 14.02, "gamma": 90.3}}}, "ground_state": {"method": "r²SCAN", "program": "dft", "energy_above_hull_meV_per_atom": 0, "magnetic_order": "none"}, "run_times": {"this_property": ["The learned potential PET-OMat, first guess at the structure, which DFT may not use (36 atoms): 16 s on 4 vCPUs (Intel Xeon).", "The learned potential PET-OMat, screening and relaxations of candidate slabs, 4 runs: from 3.4 min (at most 128 atoms, 1 face) to 17 min (at most 128 atoms, 13 faces) on 16 vCPUs, summing to 33 min.", "r²SCAN relaxation in a fixed cell, 6 runs (cell with vacuum): from 49 s (36 atoms, 12 k-points, 12 steps) to 2.0 min (108 atoms, 8 k-points, 8 steps) on 16 vCPUs (AMD EPYC), summing to 7.6 min.", "r²SCAN single point, 12 runs: from 9 s (36 atoms, 32 k-points) to 58 s (108 atoms, 8 k-points, cell with vacuum) on 16 vCPUs (AMD EPYC), summing to 4.7 min.", "r²SCAN single point with band energies, 4 runs: from 8 s (36 atoms, 18 k-points, bands at 1 k-point) to 98 s (108 atoms, 8 k-points, bands at 22 k-points, cell with vacuum) on 16 vCPUs (AMD EPYC), summing to 4.2 min.", "r²SCAN single point with band energies (36 atoms, 12 k-points, bands at 1 k-point): 14 s on 4 vCPUs (AMD EPYC).", "HSE06 single point with band energies (36 atoms, 12 k-points, bands at 3 k-points): 19 s on 16 vCPUs (AMD EPYC).", "HSE06 single point, 3 runs (cell with vacuum): from 39 s (36 atoms, 6 k-points) to 75 s (72 atoms, 3 k-points) on 16 vCPUs (AMD EPYC), summing to 3.0 min.", "Together these used 14 vCPU-hours.", "These runs were for 3 cuts of its faces together."]}}